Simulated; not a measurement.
{"material": "amorphous SiO₂/largely crystalline HfO₂ with an oxide layer of 75% Ga and 25% Sm", "family": "dipole layers between amorphous silica and largely crystalline hafnia", "design": {"dopant": "Ga", "codopant": "Sm", "share": 25}, "added_cations_1e14_per_cm2": {"Ga": 5.44, "Sm": 1.81}, "method": "Learned potentials made this structure. NEP89 quenched the two films, and PET-MAD relaxed them, and then, with every mass set to 25 u, melted the middle of the stack at 5000 K, held it at 3200 K for 4.5 ps, cooled it to 1400 K in 9 ps and then to 100 K, and relaxed it. r²SCAN in our DFT code at 500 eV (PAW, Γ point, dipole correction) then relaxed it for up to 12 steps, towards 0.12 eV/Å. Atoms tagged 0 stayed where the potentials put them, and those tagged 2 moved as one body. The undoped stacks' and crystalline oxides' values were calculated beforehand in our DFT code, with the same PAW files. A threshold shift is the vacuum step of a blank, which is the same stack with a layer of HfO₂, less this stack's. The learned potential is poor for open 4f shells, so it melted Y in place of Sm, and only the DFT relaxation tells the two apart. There Sm is trivalent, with its 4f electrons held in the core, so their levels are left out of the gap.", "check_against_measurements": "This method missed its check: for six elements, differences between mean shifts were 0.32 V off, where 0.25 was allowed and predicting no change gives 0.44. That supports a large change's direction, and not its size. The other quantities are unchecked. No measured shift was compared for Ga. No measured shift was compared for Sm.", "limits": "There is no silicon channel, gate metal or fixed charge, and the layer was put at the interface by hand. The potentials have no explicit long-range electrostatics. PET-MAD's energies favour large dipoles more than r²SCAN's do, so it probably exaggerates differences between layers. The slab's free faces can set its gap. The melt's height is fixed by an assumed volume for each oxide, which the added thickness mostly repeats.", "note": "This is one small glass. Its step scatters from glass to glass by 0.6 to 1.2 V, depending on the layer, so only the mean of many is a prediction. A state's shares are as our DFT code divides it among the atoms, and another division would give other shares.", "caution": "Some of these results are doubtful; see the notes after them.", "zero_of_the_shifts": "The blank only adds HfO₂ to HfO₂, which should shift nothing, yet its vacuum step lies 0.26 ± 0.05 V from that of the stack with no layer, for an unknown cause. So the zero of these shifts is unsure by about that much, and those from the blank were mostly more negative than the measured ones. This layer's mean shift is negative from the blank and positive from the stack with no layer, so the calculation doesn't show which way it moves a threshold.", "threshold_shift_of_all_cells_V": {"mean": -0.118, "standard_error": 0.086, "cells": 127, "mean_from_the_stack_with_no_layer": 0.145}, "r2SCAN": {"vacuum_step_hafnia_less_silica_eV": -2.433, "slab_gap_eV": 3.203, "highest_filled_state_shares": {"O": 0.96, "Si": 0.03, "Hf": 0.0, "Ga": 0.0, "Sm": 0.01}, "lowest_empty_state_shares": {"O": 0.55, "Si": 0.02, "Hf": 0.22, "Ga": 0.2, "Sm": 0.01}, "threshold_shift_V": 1.064, "largest_force_left_eV_per_angstrom": 0.079, "dopants": {"Ga": {"effective_coordination_number": 3.93, "oxygen_bond_angstrom": 1.854, "share_of_its_oxygens_on_Si": 0.37, "share_of_its_oxygens_on_Hf": 0.68}, "Sm": {"effective_coordination_number": 4.49, "oxygen_bond_angstrom": 2.27, "share_of_its_oxygens_on_Si": 0.8, "share_of_its_oxygens_on_Hf": 0.1}}, "Si_O_Si_bridges": 41, "oxygens_on_one_Si": 14, "O_O_bonds": 0}, "structure_from_the_learned_potentials": {"cell_angstrom": [10.5, 10.5, 29.0], "elements": "O O Si O O O O Si Si O O Si O O O Si O O Si Si Si O O Si O O O Si O O Si Si O O O O O Si Si O O O Si Si O O Si O O Si O O O O O O O O O Si O Si Si O O O O Si Si O O Si Hf O O O Hf Hf O O O Hf O Hf O Hf Hf O O Hf Hf O O O O Hf O O O O Hf Hf O Hf Hf O O O O O O O O O Hf Hf Hf Hf O O O O O Hf O O Hf O O O O Hf O O O Hf Hf O O O Hf O O O O O Ga O Sm O Ga O O O O O Sm Ga O Ga Ga O O Ga", "tags": "10001011101011000110110111110011001110110101000100010101111001010000100011221212111121222222212221121212211211221112122212211111111212221122122111111111111111111111", "positions_angstrom": [[9.707, 2.762, 10.644], [0.514, 7.755, 8.122], [7.578, 5.099, 6.16], [5.448, 2.96, 7.514], [9.947, 0.13, 11.212], [6.96, 9.418, 5.943], [8.106, 9.36, 12.705], [9.153, 3.608, 11.91], [2.594, 0.596, 9.556], [1.35, 4.02, 5.576], [2.561, 10.468, 14.508], [0.034, 3.964, 6.56], [1.217, 1.49, 9.583], [2.007, 7.918, 13.84], [3.249, 5.728, 5.806], [6.077, 6.374, 8.414], [7.47, 6.648, 5.586], [9.839, 6.169, 9.782], [10.207, 1.303, 10.09], [3.808, 7.034, 6.57], [6.754, 1.745, 12.221], [7.555, 3.194, 12.004], [5.039, 7.69, 5.741], [8.97, 9.321, 11.336], [9.023, 5.244, 11.917], [8.003, 9.227, 10.041], [6.986, 0.908, 10.855], [4.68, 8.417, 11.582], [6.71, 7.757, 7.847], [0.316, 5.029, 7.752], [6.698, 10.185, 9.796], [3.106, 9.04, 14.115], [4.504, 6.445, 7.944], [2.979, 3.756, 7.647], [5.23, 2.132, 12.365], [2.866, 0.364, 11.103], [10.165, 3.309, 13.135], [4.164, 3.02, 8.471], [10.024, 6.403, 11.356], [3.178, 5.832, 15.228], [4.05, 3.232, 5.323], [1.978, 6.004, 9.573], [5.555, 2.891, 5.908], [9.969, 4.061, 14.595], [9.461, 0.794, 8.754], [3.743, 1.508, 8.88], [9.966, 0.881, 7.224], [5.423, 9.315, 10.436], [0.534, 10.145, 6.912], [2.902, 4.169, 6.056], [2.411, 9.718, 8.651], [6.18, 6.228, 9.993], [6.595, 4.036, 5.396], [6.577, 9.287, 14.763], [0.008, 2.388, 6.948], [9.018, 10.05, 15.178], [5.602, 7.37, 12.49], [3.383, 7.598, 11.045], [1.04, 6.17, 11.904], [0.559, 6.25, 8.762], [9.084, 4.483, 5.994], [7.84, 10.116, 14.088], [1.488, 8.949, 7.566], [4.56, 3.774, 9.819], [8.576, 0.774, 6.414], [6.12, 1.372, 5.733], [6.996, 5.216, 7.695], [7.029, 0.372, 6.669], [2.472, 6.246, 11.11], [2.605, 8.134, 6.68], [6.599, 0.377, 8.293], [6.583, 7.89, 6.222], [0.538, 2.054, 17.201], [7.89, 5.902, 19.932], [6.422, 5.616, 23.669], [1.503, 0.368, 21.863], [4.53, 6.329, 16.848], [2.614, 9.115, 22.145], [3.584, 10.071, 17.671], [9.28, 3.867, 21.664], [8.077, 8.845, 20.003], [3.806, 7.307, 19.654], [4.23, 8.419, 15.218], [2.657, 3.713, 19.073], [3.98, 2.118, 23.633], [1.763, 9.029, 17.823], [0.028, 0.365, 23.25], [4.033, 0.369, 21.669], [9.229, 2.118, 23.624], [2.617, 2.118, 22.154], [7.864, 5.616, 22.141], [9.227, 5.621, 23.62], [6.424, 9.111, 23.669], [5.289, 6.248, 18.859], [1.171, 2.116, 23.677], [5.279, 0.363, 23.254], [4.031, 3.865, 21.67], [9.141, 1.397, 17.606], [4.125, 9.393, 12.824], [6.75, 3.864, 21.862], [6.872, 7.616, 18.941], [5.277, 7.363, 23.247], [0.168, 5.507, 14.747], [5.278, 3.864, 23.255], [7.866, 2.115, 22.146], [0.7, 7.58, 16.54], [2.75, 5.564, 20.002], [1.5, 3.866, 21.863], [4.924, 1.059, 15.579], [7.88, 2.956, 19.344], [9.278, 7.365, 21.658], [6.75, 0.365, 21.859], [0.74, 0.037, 16.901], [3.886, 4.433, 17.531], [9.221, 4.475, 19.329], [0.025, 3.866, 23.252], [7.145, 2.051, 17.776], [2.614, 5.618, 22.147], [1.17, 5.619, 23.671], [9.282, 0.37, 21.662], [5.787, 8.004, 17.228], [4.028, 7.364, 21.663], [6.423, 2.112, 23.673], [4.1, 2.712, 16.194], [8.385, 4.206, 14.716], [2.981, 1.968, 19.99], [4.192, 0.212, 19.552], [5.298, 8.901, 19.67], [2.647, 9.094, 19.867], [2.553, 2.296, 17.378], [5.509, 4.55, 13.608], [0.025, 7.366, 23.244], [7.156, 10.468, 17.263], [1.497, 7.366, 21.852], [3.98, 9.114, 23.619], [7.864, 9.115, 22.139], [5.339, 9.867, 16.517], [0.65, 3.457, 18.791], [6.748, 7.365, 21.852], [1.172, 9.113, 23.669], [9.173, 9.865, 17.151], [9.229, 9.117, 23.614], [3.978, 5.619, 23.624], [0.024, 9.145, 18.821], [6.096, 6.249, 15.439], [7.396, 1.109, 13.593], [3.687, 4.766, 13.783], [8.501, 7.871, 17.549], [5.648, 4.682, 11.309], [9.044, 4.908, 17.415], [9.707, 7.873, 19.889], [10.424, 6.349, 19.151], [9.767, 7.955, 11.612], [3.037, 7.367, 17.742], [5.413, 1.421, 18.546], [0.16, 3.017, 15.618], [3.378, 1.228, 12.935], [5.802, 7.673, 14.27], [3.238, 3.098, 14.44], [1.481, 6.689, 15.05], [9.839, 6.548, 17.332], [3.394, 5.179, 11.986], [6.19, 3.349, 16.428], [6.689, 4.505, 15.009]]}, "structure_after_r2SCAN": {"cell_angstrom": [10.5, 10.5, 29.0], "elements": "O O Si O O O O Si Si O O Si O O O Si O O Si Si Si O O Si O O O Si O O Si Si O O O O O Si Si O O O Si Si O O Si O O Si O O O O O O O O O Si O Si Si O O O O Si Si O O Si Hf O O O Hf Hf O O O Hf O Hf O Hf Hf O O Hf Hf O O O O Hf O O O O Hf Hf O Hf Hf O O O O O O O O O Hf Hf Hf Hf O O O O O Hf O O Hf O O O O Hf O O O Hf Hf O O O Hf O O O O O Ga O Sm O Ga O O O O O Sm Ga O Ga Ga O O Ga", "tags": "10001011101011000110110111110011001110110101000100010101111001010000100011221212111121222222212221121212211211221112122212211111111212221122122111111111111111111111", "positions_angstrom": [[9.704, 2.784, 10.648], [0.514, 7.755, 8.122], [7.578, 5.099, 6.16], [5.448, 2.96, 7.514], [9.877, 0.174, 11.235], [6.96, 9.418, 5.943], [8.038, 9.453, 12.764], [9.076, 3.662, 11.853], [2.59, 0.6, 9.554], [1.35, 4.02, 5.576], [2.47, 10.546, 14.565], [0.034, 3.964, 6.56], [1.204, 1.486, 9.605], [1.799, 8.081, 13.747], [3.249, 5.728, 5.806], [6.077, 6.374, 8.414], [7.47, 6.648, 5.586], [9.808, 6.22, 9.747], [10.187, 1.317, 10.091], [3.808, 7.034, 6.57], [6.64, 1.855, 12.174], [7.484, 3.255, 11.902], [5.039, 7.69, 5.741], [8.879, 9.383, 11.378], [8.928, 5.292, 11.838], [7.909, 9.282, 10.095], [6.835, 0.95, 10.86], [4.568, 8.505, 11.56], [6.71, 7.757, 7.847], [0.316, 5.029, 7.752], [6.61, 10.22, 9.798], [2.948, 9.132, 14.051], [4.504, 6.445, 7.944], [2.979, 3.756, 7.647], [5.142, 2.318, 12.367], [2.862, 0.392, 11.105], [10.006, 3.422, 13.155], [4.164, 3.02, 8.471], [9.927, 6.465, 11.318], [2.89, 6.081, 15.227], [4.05, 3.232, 5.323], [1.959, 6.0, 9.573], [5.555, 2.891, 5.908], [9.721, 4.31, 14.523], [9.461, 0.794, 8.754], [3.743, 1.508, 8.88], [9.966, 0.881, 7.224], [5.316, 9.363, 10.398], [0.534, 10.145, 6.912], [2.902, 4.169, 6.056], [2.411, 9.718, 8.651], [6.194, 6.298, 9.991], [6.595, 4.036, 5.396], [6.344, 9.534, 14.699], [0.008, 2.388, 6.948], [8.786, 10.269, 15.231], [5.51, 7.478, 12.476], [3.283, 7.663, 11.043], [0.939, 6.256, 11.877], [0.559, 6.25, 8.762], [9.084, 4.483, 5.994], [7.679, 10.287, 14.076], [1.488, 8.949, 7.566], [4.527, 3.798, 9.813], [8.576, 0.774, 6.414], [6.12, 1.372, 5.733], [6.996, 5.216, 7.695], [7.029, 0.372, 6.669], [2.376, 6.312, 11.106], [2.605, 8.134, 6.68], [6.599, 0.377, 8.293], [6.583, 7.89, 6.222], [0.234, 2.446, 17.246], [7.541, 6.348, 19.866], [6.039, 6.118, 23.569], [1.12, 0.87, 21.763], [4.254, 6.71, 16.792], [2.231, 9.617, 22.045], [3.304, 10.464, 17.544], [8.896, 4.369, 21.564], [7.754, 9.347, 19.899], [3.459, 7.779, 19.556], [4.049, 8.514, 15.174], [2.349, 4.186, 19.028], [3.596, 2.62, 23.533], [1.462, 9.428, 17.679], [-0.356, 0.867, 23.15], [3.65, 0.871, 21.569], [8.845, 2.62, 23.524], [2.234, 2.62, 22.054], [7.48, 6.118, 22.041], [8.843, 6.123, 23.52], [6.04, 9.613, 23.569], [4.945, 6.688, 18.848], [0.787, 2.618, 23.577], [4.895, 0.864, 23.154], [3.647, 4.367, 21.57], [8.832, 1.773, 17.66], [4.012, 9.462, 12.815], [6.366, 4.366, 21.762], [6.522, 8.06, 18.921], [4.894, 7.865, 23.147], [-0.113, 5.774, 14.591], [4.894, 4.366, 23.155], [7.482, 2.617, 22.046], [0.397, 7.862, 16.458], [2.384, 6.061, 19.914], [1.117, 4.368, 21.763], [4.689, 1.434, 15.495], [7.561, 3.326, 19.408], [8.894, 7.867, 21.558], [6.367, 0.866, 21.759], [0.423, 0.45, 16.857], [3.64, 4.817, 17.518], [8.884, 4.883, 19.287], [-0.358, 4.368, 23.152], [6.837, 2.407, 17.826], [2.23, 6.12, 22.047], [0.786, 6.12, 23.571], [8.898, 0.872, 21.562], [5.503, 8.398, 17.204], [3.645, 7.865, 21.563], [6.039, 2.614, 23.573], [3.851, 3.043, 16.238], [8.133, 4.421, 14.587], [2.604, 2.434, 19.927], [3.82, 0.658, 19.448], [4.945, 9.38, 19.61], [2.282, 9.568, 19.74], [2.247, 2.697, 17.373], [5.262, 4.752, 13.755], [-0.358, 7.867, 23.144], [6.802, 10.848, 17.22], [1.113, 7.868, 21.752], [3.597, 9.616, 23.519], [7.48, 9.617, 22.039], [5.039, 10.19, 16.358], [0.321, 3.917, 18.762], [6.364, 7.867, 21.752], [0.788, 9.615, 23.569], [8.844, 10.259, 17.195], [8.846, 9.618, 23.514], [3.595, 6.12, 23.524], [-0.262, 9.501, 18.726], [5.936, 6.533, 15.513], [7.286, 1.263, 13.55], [3.445, 4.992, 13.821], [8.185, 8.244, 17.56], [5.58, 4.78, 11.378], [8.668, 5.279, 17.361], [9.348, 8.286, 19.786], [10.061, 6.729, 19.112], [9.635, 7.995, 11.631], [2.75, 7.782, 17.628], [5.032, 1.902, 18.5], [-0.115, 3.38, 15.66], [3.22, 1.444, 12.971], [5.666, 7.859, 14.238], [2.945, 3.353, 14.499], [1.192, 6.928, 14.997], [9.498, 6.914, 17.281], [3.253, 5.245, 12.0], [5.96, 3.668, 16.49], [6.498, 4.787, 15.094]]}, "notes_on_the_results": {"known_limit": "Where our DFT code holds a lanthanide's 4f shell in the core, it uses pslibrary's PAW files with an added f projector. That projector was set by agreement with VASP, so a repeat in VASP isn't wholly independent. "}, "run_times": ["melt and quench of 2 cells with the learned potential PET-MAD, 64 runs (164 atoms): 2,119 to 5,181 s each on 4 vCPUs (AMD EPYC, Intel Xeon).", "r²SCAN relaxation in our DFT code, 128 runs (164 atoms): 123 to 855 s each on 16 vCPUs (AMD EPYC, Intel Xeon).", "HSE06 single point in our DFT code, 4 runs (164 atoms): 440 to 937 s each on 16 vCPUs (AMD EPYC, Intel Xeon)."]}